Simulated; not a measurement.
{"formula": "AcMgAgP2", "space_group": "P3m1", "property": "band gap under pressure", "method": {"name": "r²SCAN, from cells of slightly less and more volume with the shape and atoms relaxed, at 0 K", "program": "dft", "known_error": "In our tests of r²SCAN on nine mostly stiff crystals without moments, the gap's dE/d ln V was on average 1.0 eV from the measured one and its dE/dP 7 meV per GPa, though a soft crystal's error per GPa can be many times that."}, "notes": ["The slopes leave out spin–orbit coupling, which can change them."], "caution": "Some of these results are doubtful; see the notes after them.", "values": {"gap_slope_with_pressure_meV_per_GPa": -30.0, "gap_slope_with_log_volume_eV": 2.15, "least_direct_gap_slope_with_log_volume_eV": null, "hydrostatic_bulk_modulus_GPa": 71.8}, "structure": {"cell": {"a": 4.348, "c": 7.166}, "sites": [["Ac", "1a", 0, 0, 0], ["Mg", "1b", "1/3", "2/3", 0.4037], ["Ag", "1c", "2/3", "1/3", 0.6499], ["P", "1b", "1/3", "2/3", 0.7619], ["P", "1c", "2/3", "1/3", 0.2733]], "relaxed_in": "r²SCAN", "starting_structure": "a calculated one, made by putting other elements into a structure from the Materials Project or the Crystallography Open Database and relaxing it with the learned potential PET-OMat"}, "ground_state": {"method": "r²SCAN", "program": "dft", "energy_above_hull_meV_per_atom": 0, "band_gap_eV": 1.08, "band_gap_with_spin_orbit_eV": 1.07, "magnetic_order": "none"}, "notes_on_the_results": {"notes": ["With 2% less and more volume (steps of 0.02 in ln V), and the shape and atoms relaxed, the pressure changes by +1.50 and −1.38 GPa, which is a bulk modulus of 71.8 GPa. Each 1% of volume changes a by 0.35% and c by 0.30%.", "The r²SCAN gap changes by −44 meV when squeezed and by +42 meV when stretched, so dE/d ln V is 2.15 eV and dE/dP is −30.0 meV per GPa.", "The least direct gap changes by −35 meV when squeezed and by −35 meV when stretched. Those make no single slope. The squeezed side alone gives a dE/d ln V of 1.75 eV and the stretched side −1.77, and neither counts as a result.", "The remaining notes are on the crystal's structure and ground state.", "At its size, the gap in r²SCAN is typically 20 to 40% too narrow, by our tests, and can be under half the real one."]}, "run_times": {"this_property": ["r²SCAN relaxation in a fixed cell, 5 runs (5 atoms, 450 k-points): from 35 s (3 steps) to 86 s (5 steps) on 4 vCPUs (Intel Xeon), summing to 4.2 min.", "r²SCAN single point with band energies, 3 runs (5 atoms, 108 k-points, bands at 47 k-points): 16 to 17 s each on 4 vCPUs (Intel Xeon), summing to 49 s.", "Together these used 20 vCPU-minutes."]}}